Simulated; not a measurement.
{"material": "amorphous Sb₄₄Te₅₆", "family": "selector and phase-change alloys", "design": {"base": "Te", "second": "Sb", "second_percent": 44, "third": null, "third_percent": 0, "fourth": null, "fourth_percent": 0}, "nominal_atomic_percent": {"Sb": 44.0, "Te": 56.0}, "method": "One cell of this glass, which learned potentials quenched from the melt and DFT then relaxed. One cell's values scatter about the glass's. The melts were cooled under a load, which was chosen to bring six trial glasses near their measured densities. So fast a quench leaves more disorder than a real glass has, and the composition may really crystallise or unmix. The cells were relaxed in r²SCAN+rVV10 at one k-point, without spin, first by VASP and then more tightly by our DFT code, which moved this cell's atoms by up to 0.47 Å. The density, the neighbours, the spectrum and HSE06's levels are our DFT code's, of the cells as it left them. The moduli, the formation energy and any dielectric constant are VASP's, of the cells as VASP had left them. A cell counts as relaxed if no force is over 0.15 eV/Å. A learned potential proposes how the ions follow a strain or a field, and directions in which it slides are pinned. That can leave one cell's modulus a fifth too high. The moduli are Voigt's averages, an upper bound. Neighbours are counted within 0.4 Å of the sum of their covalent radii but not across four-membered rings, and their means are over the atoms. The mean bond length averages each kind of bond's median. The formation energy is from the elements' crystals and molecules, whose runs had their own cutoff and k-meshes, with no correction. The electrons' responses are plain r²SCAN's. The spectrum is our DFT code's, of independent electrons on a 2×2×2 mesh, with the empty bands raised by HSE06's shift. Tauc's line is fitted where α is 100,000 to 400,000 per cm. The index is at 1550 nm, from that spectrum alone. The index leaves out the defects' absorption, below the Tauc gap or under 0.25 eV in r²SCAN. A nearly gapless cell's index can be a fifth from the others'. In plain r²SCAN this cell's gap is 0.68 eV at Γ, but 0.46 eV on the spectrum's mesh, so a gap at Γ overstates its band gap.", "check_against_measurements": {"summary": "Against measurements on chalcogenide films and glasses, this method's mean error, and its root-mean-square error in a change, were: density 3% low and 4% (32 cases, and 1 with no value); Young's modulus 14% low and 20% (32 cases); index 7% high and 11% (18 cases); dielectric constant κ 4% high and 24% (8 cases, and 2 with no value); Tauc gap 22% low and 29% (27 cases). Over amorphous materials of all sorts, they were 1% high and 2% for 50 bond lengths, and 1% high and 13% for 53 coordination numbers. Between like materials the Tauc gap did no better than predicting no change. There were too few cases to judge dielectric constant κ. No formation energy or thermal conductivity was compared. The check didn't have our DFT code's relaxation, spectra and levels, so the errors with those are untested.", "properties": {"density": {"bar": "met", "least_change_taken_as_resolved": "10%"}, "Young's modulus": {"bar": "missed, with an error in a change of 20%, against a bar of 13% and 44% for predicting no change", "least_change_taken_as_resolved": "22%"}, "refractive index": {"bar": "missed, with an error in a change of 11%, against a bar of 3.5% and 22% for predicting no change", "least_change_taken_as_resolved": "13%"}, "mean bond length": {"bar": "missed, with an error in a change of 2.7% among films, against a bar of 2% and 22% for predicting no change", "least_change_taken_as_resolved": "4%"}, "mean coordination number": {"bar": "missed, with an error in a change of 13% (15% among films), against a bar of 10% and 69% for predicting no change", "least_change_taken_as_resolved": "17%"}}, "failed": {"Tauc gap, between like materials": "an error in a change of 29%, against a bar of 9% and 24% for predicting no change"}}, "atoms_in_the_cell": {"Sb": 44, "Te": 56}, "density_g_per_cm3": 5.84, "youngs_modulus_gpa": null, "mean_coordination": 2.66, "mean_bond_length_angstrom": 2.901, "formation_energy_ev_per_atom": 0.009, "refractive_index": 5.217, "tauc_gap_ev": 0.663, "bulk_modulus_gpa": null, "shear_modulus_gpa": null, "hse06_gap_between_levels_at_gamma_ev": 0.899, "failures": ["It gave no response to a field. As VASP had left it, its electrons didn't converge along every axis, and its response is left out."], "structure_from_the_learned_potential": {"cubic_cell_side_angstrom": 15.014, "positions_angstrom": {"Sb": [[11.127, 9.59, 4.529], [3.442, 3.266, 6.188], [13.891, 6.623, 4.052], [1.065, 8.661, 5.363], [3.946, 4.657, 14.365], [7.902, 7.1, 14.183], [6.863, 10.452, 12.631], [0.01, 13.403, 5.062], [10.9, 14.713, 13.199], [9.17, 3.046, 7.082], [2.243, 6.437, 8.49], [9.807, 13.211, 6.047], [13.028, 3.279, 14.577], [9.405, 10.681, 11.238], [1.733, 1.366, 12.978], [12.503, 7.488, 0.652], [0.555, 3.313, 11.105], [2.275, 4.611, 3.799], [12.586, 7.551, 10.906], [7.764, 11.544, 8.951], [3.623, 7.955, 13.427], [8.71, 7.322, 6.767], [12.191, 11.78, 0.002], [1.208, 13.167, 1.279], [0.941, 9.585, 10.733], [11.786, 3.952, 6.284], [14.793, 8.746, 14.367], [2.696, 10.501, 6.929], [8.27, 10.79, 1.788], [4.677, 5.72, 7.064], [11.083, 3.644, 10.715], [0.846, 2.377, 2.401], [8.804, 3.011, 14.45], [3.127, 1.423, 9.129], [6.431, 6.349, 2.852], [15.012, 12.686, 11.801], [3.63, 14.849, 4.246], [5.997, 4.766, 9.621], [6.431, 14.519, 13.509], [5.526, 9.896, 5.414], [8.766, 14.572, 1.965], [6.594, 0.44, 7.036], [3.364, 8.949, 9.303], [13.151, 11.763, 8.002]], "Te": [[0.104, 4.869, 5.85], [0.364, 1.947, 8.675], [3.88, 7.318, 4.768], [14.321, 14.168, 14.117], [8.882, 1.347, 12.029], [6.982, 4.708, 12.974], [13.82, 10.545, 5.235], [1.358, 6.797, 1.327], [5.853, 7.987, 11.551], [11.35, 1.753, 8.617], [8.913, 5.266, 8.872], [10.452, 9.361, 14.939], [13.957, 14.228, 2.577], [13.855, 8.796, 8.685], [12.913, 5.266, 9.29], [2.087, 9.184, 2.691], [6.4, 2.014, 9.506], [4.409, 2.287, 12.896], [4.939, 12.687, 0.089], [8.731, 12.897, 14.178], [0.563, 7.063, 11.974], [10.464, 12.155, 2.987], [6.812, 1.379, 0.73], [4.025, 14.276, 7.476], [2.668, 14.411, 11.147], [9.651, 7.989, 10.596], [10.334, 10.383, 7.118], [5.694, 2.238, 4.896], [7.475, 5.138, 5.378], [3.169, 4.816, 10.655], [11.099, 1.041, 0.726], [13.314, 4.361, 2.438], [1.068, 4.018, 14.75], [9.187, 14.009, 8.8], [11.457, 2.584, 3.776], [2.69, 10.563, 13.201], [2.953, 0.602, 1.437], [11.596, 5.552, 13.645], [8.856, 5.666, 1.51], [14.159, 10.549, 1.649], [11.205, 6.551, 5.007], [9.05, 0.814, 4.58], [1.213, 1.063, 5.188], [12.597, 14.279, 6.446], [4.781, 4.031, 1.996], [7.997, 8.895, 3.982], [1.005, 12.428, 8.183], [5.741, 12.305, 10.838], [2.57, 12.192, 3.85], [13.134, 10.522, 12.616], [6.301, 8.649, 7.854], [12.894, 13.675, 10.296], [6.211, 12.857, 2.706], [12.964, 1.889, 12.035], [5.649, 8.289, 0.564], [6.826, 12.563, 5.785]]}}, "structure_relaxed_by_dft": {"cubic_cell_side_angstrom": 15.262, "positions_angstrom": {"Sb": [[11.504, 9.8, 4.55], [3.359, 3.223, 6.383], [14.109, 6.525, 4.243], [1.459, 8.471, 5.591], [3.678, 4.744, 14.802], [8.116, 7.063, 14.06], [7.196, 10.772, 12.854], [15.242, 13.434, 5.183], [11.312, 15.054, 13.223], [9.082, 3.199, 7.178], [2.085, 6.356, 8.702], [10.103, 13.547, 6.096], [12.953, 3.419, 14.722], [9.838, 11.015, 11.634], [1.632, 1.435, 13.273], [13.755, 7.856, 0.796], [0.591, 3.426, 11.33], [2.12, 4.51, 4.086], [12.841, 7.673, 11.222], [8.256, 11.837, 9.332], [4.144, 8.184, 13.179], [8.683, 7.345, 6.505], [12.158, 11.73, 0.257], [1.357, 13.435, 1.356], [1.059, 9.901, 10.682], [11.713, 4.005, 6.408], [0.247, 9.326, 14.328], [2.931, 10.497, 7.037], [8.441, 10.961, 1.547], [4.524, 5.682, 7.323], [11.182, 3.773, 10.91], [0.694, 2.281, 2.733], [8.959, 2.963, 14.439], [3.16, 1.275, 9.459], [6.486, 6.365, 2.659], [14.773, 12.987, 12.039], [3.623, 15.007, 4.434], [6.212, 4.907, 10.012], [6.587, 14.834, 13.678], [6.1, 10.224, 5.307], [8.686, 14.867, 1.97], [6.54, 0.422, 7.201], [3.373, 8.857, 9.38], [13.322, 11.602, 8.039]], "Te": [[15.253, 4.767, 6.106], [0.402, 1.966, 8.987], [4.048, 7.301, 5.064], [14.445, 14.5, 14.368], [9.125, 1.223, 12.048], [6.83, 4.708, 13.002], [14.142, 10.534, 5.505], [1.209, 7.046, 1.49], [6.475, 8.343, 11.518], [11.45, 1.977, 8.5], [8.949, 5.566, 8.866], [10.422, 9.469, 0.048], [14.19, 14.101, 2.642], [14.207, 8.735, 8.954], [13.093, 5.377, 9.596], [2.047, 9.338, 2.925], [6.502, 2.158, 9.681], [4.287, 2.42, 13.3], [4.968, 13.147, 0.037], [8.874, 13.299, 14.493], [0.755, 7.455, 12.285], [10.456, 12.461, 2.869], [6.886, 1.525, 0.569], [4.029, 14.413, 7.74], [2.614, 14.653, 11.482], [10.094, 8.409, 10.571], [10.496, 10.659, 7.066], [5.607, 2.168, 5.027], [7.423, 5.165, 5.224], [3.142, 4.817, 10.887], [11.18, 1.404, 0.572], [13.277, 4.441, 2.555], [1.02, 3.958, 0.036], [9.414, 14.348, 8.798], [11.504, 2.547, 3.995], [3.256, 10.768, 13.002], [2.891, 0.677, 1.707], [11.344, 5.429, 13.61], [8.837, 5.608, 1.264], [14.077, 10.471, 1.929], [11.76, 7.141, 5.722], [9.053, 0.888, 4.718], [1.155, 0.848, 5.394], [13.013, 14.335, 6.769], [4.717, 4.099, 2.106], [8.307, 9.01, 3.795], [1.095, 12.238, 8.304], [6.123, 12.647, 11.038], [2.669, 12.344, 3.763], [13.302, 10.609, 12.975], [6.621, 8.943, 7.738], [12.49, 13.813, 10.626], [6.207, 13.386, 2.628], [13.078, 1.969, 12.183], [5.958, 8.329, 0.235], [7.098, 12.941, 5.711]]}}, "structure_as_vasp_had_left_it": {"cubic_cell_side_angstrom": 15.253, "positions_angstrom": {"Sb": [[11.548, 9.808, 4.582], [3.346, 3.153, 6.329], [14.098, 6.506, 4.233], [1.398, 8.485, 5.608], [3.711, 4.762, 14.74], [8.097, 7.138, 14.122], [7.164, 10.8, 12.839], [0.034, 13.341, 5.141], [11.115, 15.07, 13.327], [9.086, 3.18, 7.16], [2.056, 6.376, 8.669], [10.111, 13.5, 6.115], [12.964, 3.347, 14.681], [9.802, 10.991, 11.597], [1.664, 1.461, 13.247], [13.703, 7.797, 0.821], [0.543, 3.413, 11.297], [2.115, 4.505, 4.042], [12.821, 7.673, 11.25], [8.226, 11.817, 9.283], [4.087, 8.228, 13.292], [8.702, 7.348, 6.54], [12.192, 11.74, 0.218], [1.311, 13.437, 1.244], [1.035, 9.879, 10.696], [11.728, 3.993, 6.401], [0.23, 9.264, 14.357], [2.912, 10.51, 7.037], [8.465, 10.928, 1.593], [4.482, 5.642, 7.274], [11.185, 3.76, 10.912], [0.684, 2.266, 2.697], [8.842, 3.112, 14.524], [3.154, 1.301, 9.394], [6.469, 6.412, 2.711], [15.062, 12.957, 12.135], [3.643, 14.96, 4.355], [6.123, 4.911, 9.848], [6.539, 14.879, 13.719], [6.053, 10.182, 5.325], [8.674, 14.846, 2.012], [6.551, 0.383, 7.156], [3.37, 8.866, 9.378], [13.365, 11.764, 8.128]], "Te": [[15.239, 4.73, 6.09], [0.383, 1.956, 8.939], [4.038, 7.328, 5.031], [14.51, 14.587, 14.369], [9.031, 1.343, 12.12], [6.858, 4.783, 13.052], [14.185, 10.5, 5.546], [1.197, 6.994, 1.474], [6.404, 8.32, 11.588], [11.457, 1.958, 8.482], [8.928, 5.544, 8.865], [10.428, 9.5, 15.239], [14.18, 14.042, 2.63], [14.124, 8.804, 8.977], [13.08, 5.39, 9.586], [2.052, 9.284, 2.923], [6.491, 2.174, 9.609], [4.338, 2.444, 13.226], [4.967, 13.111, 0.068], [8.829, 13.301, 14.486], [0.739, 7.414, 12.265], [10.488, 12.45, 2.886], [6.827, 1.522, 0.653], [4.008, 14.411, 7.68], [2.624, 14.646, 11.436], [10.034, 8.346, 10.62], [10.504, 10.657, 7.09], [5.636, 2.148, 4.988], [7.419, 5.166, 5.256], [3.121, 4.817, 10.842], [11.18, 1.305, 0.577], [13.246, 4.432, 2.523], [1.035, 3.957, 15.214], [9.477, 14.312, 8.834], [11.525, 2.517, 3.982], [3.194, 10.814, 13.023], [2.877, 0.666, 1.64], [11.325, 5.366, 13.615], [8.853, 5.652, 1.335], [14.066, 10.438, 1.918], [11.77, 7.139, 5.758], [9.04, 0.883, 4.713], [1.167, 0.828, 5.326], [12.998, 14.347, 6.641], [4.702, 4.137, 2.084], [8.308, 8.974, 3.804], [1.104, 12.291, 8.343], [6.085, 12.641, 10.99], [2.665, 12.309, 3.722], [13.35, 10.628, 12.962], [6.594, 8.914, 7.769], [12.943, 13.791, 10.546], [6.2, 13.319, 2.673], [13.061, 1.904, 12.144], [5.946, 8.425, 0.326], [7.08, 12.894, 5.742]]}}, "notes_on_the_results": {"why_null": "Values of youngs_modulus_gpa, bulk_modulus_gpa and shear_modulus_gpa that aren't known to be sound are left out."}, "run_times": ["melt and quench on a learned NEP in LAMMPS, and an anneal on PET-MAD-S 1.6, 6 runs (100 atoms): 872 to 1,255 s each on 4 vCPUs (AMD EPYC, Intel Xeon).", "r²SCAN+rVV10 relaxation in our DFT code, 6 runs (100 atoms): 90 to 499 s each on 8 vCPUs (AMD EPYC, Intel Xeon).", "r²SCAN optical spectrum and HSE06 levels in our DFT code, 6 runs (100 atoms): 136 to 537 s each on 16 vCPUs (AMD EPYC, Intel Xeon)."]}